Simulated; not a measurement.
{"formula": "K2Mg(CO3)2", "space_group": "R-3m", "property": "the elastic constants, and the bulk, shear and Young's moduli", "method": {"name": "small strains, starting from the crystal as relaxed in vdW-DF-cx", "program": "VASP 6.6.1", "run_in": "vdW-DF-cx", "as_run": ["VASP strained the relaxed crystal, in vdW-DF-cx."], "by_quantity": ["bulk modulus: vdW-DF-cx, Hill's mean"], "in_general": "The cell is strained slightly along each independent direction, its atoms are relaxed, and the elastic constants are read from the stresses, in the ground state's own method and magnetic order. The moduli are Hill's means for a dense polycrystal at 0 K. They say how a perfect crystal gives at first, and nothing of when it yields or breaks. Our DFT code, VASP or ABINIT gives the forces and stresses, and our own scripts fit the constants to them. Outside our DFT code they also relax the atoms, and they correct VASP's stress for its cutoff."}, "notes": ["VASP strained the relaxed crystal, in vdW-DF-cx."], "caution": "Some of these results are doubtful; see the notes after them.", "structure": {"cell": {"a": 5.18, "c": 17.103}, "sites": [["K", "6c", 0, 0, 0.2115], ["Mg", "3a", 0, 0, 0], ["C", "6c", 0, 0, 0.4047], ["O", "18h", 0.1446, 0.8554, 0.594]], "relaxed_in": "vdW-DF-cx", "starting_structure": "a calculated one from the Materials Project"}, "values": {"bulk_modulus_in_GPa": 58, "shear_modulus_in_GPa": 25, "Young's_modulus_in_GPa": 66}, "notes_on_the_results": {"notes": ["Elastic constants in GPa (atoms relaxed under strains of about 1%, x along a and y in the plane of a and b): C₁₁ = 167, C₁₂ = 50.7, C₁₃ = 26.4, C₃₃ = 58.4, C₄₄ = 8.5, C₁₄ = 0.8.", "A polycrystal, by Hill's mean: bulk modulus 58.0 GPa, shear modulus 25.4 GPa, Young's modulus 66.4 GPa, Poisson's ratio 0.31. The crystal is so anisotropic that the mean is only a rough guide, since Reuss's and Voigt's bounds put the shear modulus between 16.4 and 34.3 GPa."]}, "run_times": {"this_calculation": ["The learned potential PET-OMat, finite-difference Hessian to precondition DFT's relaxation, 5 runs (11 atoms): 13 to 14 s each on 4 vCPUs (AMD EPYC), summing to 68 s.", "VASP, vdW-DF-cx relaxation in a fixed cell for the elastic constants, 5 runs (11 atoms, 196 k-points): from 87 s (2 steps) to 3.6 min (3 steps) on 16 vCPUs, summing to 15 min.", "Together these used 4.2 vCPU-hours."]}}